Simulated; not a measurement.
{"what": "Modifying a surface, as before an etch: added HF, on bare rutile TiO₂(110)", "coverage": "4 HF molecules in the cell, which is 3.5 per nm², or 2/3 for each (1×1) cell of the unreconstructed face", "series": "The coverage changes, through 1, 2, 3, 4, 6 and 9 in the cell.", "method": "Plane-wave PAW DFT in our DFT code, with a smooth cutoff centred on 570 eV, a Γ-centred 2×2 mesh, a dipole correction, and Gaussian smearing of 0.02 eV, extrapolated to zero. Slabs and gases were relaxed in r²SCAN+rVV10. RPBE, rev-vdW-DF2 and HSE06 are single points on the r²SCAN+rVV10 structures and lattice, and of those only rev-vdW-DF2 has dispersion. The cell keeps the untreated lattice, so a modified layer can be strained. Energies have no zero-point, thermal or spin–orbit terms, and none is a barrier. Each slab's energy had a search for lower electronic states, spin-polarised ones included (a lighter one in HSE06). Each gas is the lowest of a few shapes, in each functional's own lowest spin, which needn't be the measured ground state.", "starting_surface": "Ti₃₆H₁₂O₇₈, over 114.8 Å². The slab was cut from the bulk crystal, with 3 trilayers, of which the lowest is held. Its back has split water, which stands in for the crystal below. Binding on this face swings with the number of layers. On the bare slab, split water is bound about 0.1 eV (8%) more strongly than the mean for six and seven layers, and NH₃ within 2% of it. The slab's highest filled level lies in its lower half, about 0.3 eV inside the upper half's gap.", "search": "Basin hopping with short anneals, on the learned potentials PET-MAD-XS and PET-MAD-S (1.6), which have no spin, tried 8,315 structures, with the added atoms on the surface, in its bonds and beneath it. From the lowest, 200 more were tried on another learned potential. The lowest structures at a lower coverage (repeated at other sites) and with other added elements were also tried here, first on a learned potential. The surface's own atoms could move, but none was added or lost. A structure didn't count if a molecule had come off (but for a hydride that hydrogen bonds hold), if two like added atoms had bonded, if one lay among the held atoms, or if it stood over 6 Å above the starting top. DFT calculated 19 of them and relaxed 14, with PET-MAD-S choosing the optimiser's steps. The lowest in this cell needn't be the real surface's form, nor one that it can reach.", "known_errors": "This surface's values haven't been checked against measurements. On elemental metals, r²SCAN+rVV10 overbound 14 measured adatoms by a mean 12% of their bonds (0.41 eV), and RPBE erred by 5%. Against nine measured enthalpies of reactions among main-group gases, the bare electronic energies were off by a mean 2% (0.16 eV) in r²SCAN+rVV10, 8% in RPBE, 5% in rev-vdW-DF2 and 2% in HSE06. Against four of tungsten's fluorides, which also lack spin–orbit coupling, r²SCAN+rVV10 overbound by a mean 7% (0.9 eV). Removal energies haven't been checked against measurements, and aren't etch rates. They can jump by several eV between coverages, with how well the hole heals. Of about 1,600 whose remaining atoms another calculation also reached, a fifth were over 10% lower with the rest in its lowest known form. RPBE's removal energies can be far below the others'. In one test each on Si, TiN and HfO₂, relaxing the slabs in RPBE at its own volume raised them by 1, 5 and 19% (up to 0.65 eV), which closed under a fifth of that difference. A second search, twice as hard and from another seed, ended over 0.05 eV a cell above or below the first in 3 of 78 plain overlayers, and in 33 of 76 rebuilt layers. Those 33 differed by a median 3% of the mean reaction energy (0.04 eV), and four by over 10%. On the same structures and one k-point, VASP differed from our DFT code by a mean 0.7% in both 173 reaction energies (0.01 eV) and 100 removal energies (0.03 eV). Lower structures can still have been missed. A rebuilt layer's shift of levels depends on the structure that its search ended in, which all the methods share. In 76 such layers a second search moved it by a mean 22% (0.24 eV) in r²SCAN+rVV10, and by up to 2 eV, with a change of sign. It moved 78 plain overlayers' shifts by a mean 4%, and seven of those by 0.05 to 0.5 eV.", "lowest_structure_in_r²SCAN+rVV10": "Back bonds broken in the cell: 4. Added atoms that lie beneath a neighbour, other than H on N, O or a halogen: 0. Still whole: 0 of the 4 HF. New bonds among the surface's own atoms: 2 Ti–O. Formed, and still on the surface: 2 H₂O (2 bonded to an atom of the surface).", "reaction_energies_eV (negative is downhill)": [{"reaction": "HF(g) → HF(surface, split or whole)", "mean_from_the_starting_surface": {"r²SCAN+rVV10": -1.63, "RPBE": -0.92, "rev-vdW-DF2": -1.41, "HSE06": -1.33}, "methods_on_its_sign": "they agree", "mean_from_3_to_4_in_the_cell": {"r²SCAN+rVV10": -1.55, "RPBE": -0.84, "rev-vdW-DF2": -1.34, "HSE06": -1.22}}], "taking_off_an_atom": {"about": "The energy to take one atom of the surface into the gas, alone or with ligands from within 5 Å. PET-MAD-S ranked up to 12 unlike atoms that have enough within that reach, mostly with only their own and the nearest others, and DFT relaxed what the easiest of those left behind. That had no further search, so each value is an upper bound on its reaction's energy in this cell. A lone atom was taken from a modified site. Bonds and moves are net changes, since a like atom can drop into the hole. Only these products were tried.", "from_this_surface": [{"leaves_as": "TiF₄(g)", "its_unpaired_electrons_in_r²SCAN+rVV10": 0, "energy_eV": {"r²SCAN+rVV10": 5.23, "RPBE": 1.8, "rev-vdW-DF2": 4.22, "HSE06": 3.95}, "methods_on_the_sign": "they agree", "bonds_cut": {"Ti–O": 6, "Ti–F": 6}, "net_bonds_gained_by_the_rest": {"Ti–O": 2}, "its_ligands": "It had none of its 4 ligands, and took 4 from other atoms.", "atoms_tried": 1, "largest_move_of_the_rest_Å": 3.07}, {"leaves_as": "H₂O(g)", "its_unpaired_electrons_in_r²SCAN+rVV10": 0, "energy_eV": {"r²SCAN+rVV10": 1.26, "RPBE": 0.42, "rev-vdW-DF2": 1.07, "HSE06": 0.91}, "methods_on_the_sign": "they agree", "bonds_cut": {"Ti–O": 1}, "its_ligands": "It had 2 of its 2 ligands already.", "atoms_tried": 8, "largest_move_of_the_rest_Å": 0.17}]}, "the_modified_layer": {"about": "All in r²SCAN+rVV10, as means over each group. For the surface's own atoms, two numbers are the values before and after the modification. Bonds are judged by distance. A back bond joins two of the starting surface's atoms, other than H and terminal groups, and counts as broken once it's 25% longer or another atom has gone into it. ICOHP (more negative for a stronger covalent bond, and not a bond energy) and the bond order ICOBI come from our DFT code's own, still provisional projection, and compare only between bonds of the same elements. Bader's charges are left out where their basins are in doubt. Löwdin's depend on the projection, and show only trends.", "added_atoms": [{"atoms": "2 F, bonded to 2 Ti", "height_over_those_Å": 1.22, "Bader_charge_e": -0.72, "Löwdin_charge_e": -0.48, "F–Ti": {"length_Å": 1.989, "ICOHP_eV": -3.22, "ICOBI": 0.38}}, {"atoms": "2 F, bonded to 1 Ti", "height_over_those_Å": 1.8, "Bader_charge_e": -0.66, "Löwdin_charge_e": -0.44, "F–Ti": {"length_Å": 1.811, "ICOHP_eV": -5.5, "ICOBI": 0.78}}, {"atoms": "4 H, bonded to 1 O", "height_over_those_Å": 0.2, "Bader_charge_e": 0.64, "Löwdin_charge_e": 0.43, "H–O": {"length_Å": 0.975, "ICOHP_eV": -9.18, "ICOBI": 0.75}}], "lowest_and_highest_added_atom_over_the_starting_top_Å": [-0.03, 1.08], "mean_distance_to_the_nearest_like_added_atom_Å": {"H": 1.55, "F": 4.48}, "the_surface's_atoms": [{"atoms": "2 O, bonded to 2 H of the added atoms", "rise_Å": 0.79, "Bader_charge_e": [-1.04, -1.2], "change_of_Löwdin_charge_e": -0.07, "back_bonds_an_atom": {"before": 2.0, "kept": 0.0, "broken": 2.0, "new": {"Ti": 1.0}}}, {"atoms": "6 Ti, bonded to 1 F of the added atoms", "rise_Å": -0.01, "Bader_charge_e": [2.33, 2.38], "change_of_Löwdin_charge_e": 0.04, "back_bonds_an_atom": {"before": 5.7, "kept": 5.0, "broken": 0.7}, "kept_back_bonds": {"to": "O", "length_Å": [1.978, 1.964], "ICOHP_eV": [-4.09, -4.21], "ICOBI": [0.605, 0.628]}}], "broken_back_bonds_in_the_cell": 4}, "levels_eV": {"about": "The edges are the highest filled and lowest empty levels on the mesh, from the vacuum over the top face. The whole slab's are often states of its untreated back, so the upper half's take only levels with a third or more of their weight above about the starting slab's middle, and can jump by 1 eV or more as a level crosses that share. They are a thin slab's, which may be surface states, and aren't the bulk's ionisation energy or electron affinity.", "edges": {"r²SCAN+rVV10": {"before": {"whole_slab": [-7.53, -5.29], "upper_half": [-7.93, -5.29]}, "after": {"whole_slab": [-7.51, -5.27], "upper_half": [-7.76, -5.16]}}, "HSE06": {"before": {"whole_slab": [-8.27, -4.87], "upper_half": [-8.65, -4.87]}, "after": {"whole_slab": [-8.27, -4.88], "upper_half": [-8.53, -4.76]}}}, "rise_of_the_vacuum_level_over_the_held_atoms'_potential": {"r²SCAN+rVV10": 0.04, "RPBE": 0.07, "rev-vdW-DF2": 0.03, "HSE06": 0.06}}, "other_structures": {"others_that_r²SCAN+rVV10_relaxed_to_within_0.01_to_0.2_eV_a_cell": 3, "some_with_other_sites_or_bonds (which needn't be the next lowest)": [{"r²SCAN+rVV10_energy_above_this_one_eV_a_cell": 0.39, "added_atoms": "4 F bonded to 1 Ti; 4 H bonded to 1 O. Broken bonds of the surface's own: 0."}]}, "structure": {"about": "Relaxed in r²SCAN+rVV10, in Cartesian Å, and without its 84 deepest atoms.", "cell": [[10.972, 0.0, 0.0], [3.312, 10.46, 0.0], [0.0, 0.0, 30.0]], "added": ["H 3.85 3.03 13.16", "H 10.99 8.26 13.16", "H 11.20 9.78 12.97", "H 4.06 4.55 12.97", "F 2.45 1.87 12.77", "F 9.60 7.10 12.77", "F 9.07 2.61 12.05", "F 5.24 7.84 12.05"], "others": ["O 11.64 8.92 12.86", "O 4.50 3.69 12.86", "O 6.75 0.81 12.04", "O 2.92 6.04 12.04", "O 11.45 4.34 12.02", "O 7.62 9.57 12.02", "Ti 2.34 1.77 10.96", "Ti 9.49 7.00 10.96", "Ti 1.66 5.23 10.96", "Ti 8.80 10.46 10.96", "O 2.88 8.59 10.92", "O 6.71 3.36 10.92", "O 5.22 10.31 10.91", "O 9.05 5.08 10.91", "O 4.35 1.63 10.89", "O 11.49 6.86 10.89", "O 11.39 1.86 10.88", "O 7.56 7.09 10.88", "O 9.09 0.16 10.88", "O 5.26 5.39 10.88", "Ti 6.49 8.80 10.84", "Ti 10.32 3.57 10.84", "Ti 7.80 1.68 10.83", "Ti 3.97 6.91 10.83", "O 2.82 3.63 10.75", "O 9.96 8.86 10.75", "Ti 11.92 8.70 10.72", "Ti 4.78 3.47 10.72", "Ti 3.32 10.45 10.57", "Ti 7.15 5.22 10.57", "O 7.57 9.60 9.52", "O 11.40 4.37 9.52", "O 2.87 6.14 9.52", "O 6.70 0.91 9.52", "O 9.06 2.62 9.51", "O 5.23 7.85 9.51", "O 2.39 1.71 8.85", "O 9.53 6.94 8.85", "O 4.80 3.50 8.84", "O 11.94 8.73 8.84", "O 3.32 10.44 8.80", "O 7.15 5.21 8.80"]}, "run_times": ["r²SCAN+rVV10 relaxation of the starting surface in our DFT code, with other functionals' single points (126 atoms): 2,396 s on 16 vCPUs (Intel Xeon).", "r²SCAN+rVV10 relaxations of a gas in our DFT code, with other functionals' single points, 3 runs (2 to 5 atoms): 167 to 1,851 s each on 8 vCPUs (AMD EPYC).", "relaxations with the treatment undone, on the learned potential PET-MAD-S (1.6): 32 s on 16 vCPUs (Intel Xeon).", "HSE06 single points in our DFT code, from r²SCAN+rVV10's states, 2 runs (126 to 131 atoms): 1,237 to 5,121 s each on 32 vCPUs (AMD EPYC 9755, Intel Xeon).", "basin hopping on the learned potentials PET-MAD-XS and PET-MAD-S (1.6), 2 runs (134 atoms): 2,889 to 2,950 s each on 16 vCPUs (AMD EPYC).", "random changes to structures, with no calculation: 12 s on 4 vCPUs (Intel Xeon).", "relaxations with a learned potential, and not DFT, 4 runs (134 atoms): 2 to 30 s each on one shared H100.", "r²SCAN+rVV10 relaxations of a coverage's candidates in our DFT code, with other functionals' single points (134 atoms): 5,325 s on 16 vCPUs (Intel Xeon).", "r²SCAN+rVV10 relaxations of the surfaces that products leave behind, in our DFT code, with other functionals' single points (129 atoms): 1,529 s on 16 vCPUs (AMD EPYC 9R45)."]}